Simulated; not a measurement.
{"formula": "V13Fe3", "space_group": "Amm2", "property": "orbital make-up of the electronic states", "method": {"name": "r²SCAN, with Löwdin's projections of the states", "program": "our DFT code", "known_error": "In our tests on 61 crystals, our DFT code and VASP agreed within 0.05 eV on a centre and 1 point on a share nine times in ten, but another choice of orbitals often changes a share by 10 to 60% of itself, and typically moves a centre by 0.1 eV, or by 0.3 for an early metal's d and 0.7 for a metal's p."}, "notes": ["Our DFT code projects the states on free atoms' orbitals, made orthogonal by Löwdin's method, and our own script averages over energy, so counts and shares are approximate.", "A shell's centre is the mean energy of the middle 80% of its filled states, over all its element's atoms, and its marks are the means around their 10% and 90% points. Its count includes its share of the bonds, so a formally empty shell has one too.", "Energies are from the Fermi level, and states are counted down to −12 eV, or −17 for V 3d. A shell may have gaps between its marks, so its centre is a mean and needn't be a level. Weight in a distant band can pull a mark far out, and the centre too.", "Densities of states are of both spins, and are converged to about 5%, except beside narrow peaks and in dips. Those at the Fermi level are averaged over about 0.1 eV, so beside a steep edge they take in its tail.", "The rest of the states lies in shells that aren't named, such as most elements' outer s, or in no orbital, as between the atoms. Most metals' empty p shells aren't projected on, so their neighbours' counts and shares take in part of that weight.", "The remaining notes are on the crystal's structure and ground state.", "r²SCAN puts the magnetic metals Cr, Fe and Co too low in energy beside many of their compounds, so one that has been made can seem unstable, most of all where that element is among its competing phases.", "r²SCAN can give a metal moments that are too large, or that the real one lacks, and can choose the wrong order."], "structure": {"cell": {"a": 8.379, "b": 5.893, "c": 8.224}, "sites": [["V", "2a", 0, 0, 0.0014], ["V", "2a", 0, 0, 0.4932], ["V", "2b", 0.5, 0, 0], ["V", "4c", 0.2497, 0, 0.2458], ["V", "4d", 0, 0.2475, 0.7464], ["V", "4e", 0.5, 0.247, 0.7471], ["V", "8f", 0.254, 0.2488, 0.4975], ["Fe", "2b", 0.5, 0, 0.4969], ["Fe", "4c", 0.2521, 0, 0.7473]], "relaxed_in": "r²SCAN", "starting_structure": "a guess, made by putting other elements into another crystal's structure, and relaxing or resizing it with learned potentials"}, "values": {"filled_shells": {"V 3d": {"electrons_per_atom": 4.0, "centre_eV": -1.58, "lower_mark_eV": -3.3, "upper_mark_eV": -0.3}, "Fe 3d": {"electrons_per_atom": 6.8, "centre_eV": -2.32, "lower_mark_eV": -3.5, "upper_mark_eV": -0.9}}, "states_at_the_fermi_level_per_eV_per_atom": 0.93, "mean_states_per_eV_per_atom_in_ranges_from_the_fermi_level": {"−1.5 to 0 eV": 1.45, "−0.3 to 0 eV": 1.21, "0 to 0.3 eV": 0.71, "0 to 1.5 eV": 0.92}, "shares_at_the_fermi_level_percent": {"V 3d": 78, "Fe 3d": 9, "the rest": 14}, "states_at_the_fermi_level_per_eV_per_atom_of_its_element": {"V 3d": 0.89, "Fe 3d": 0.44}}, "ground_state": {"method": "r²SCAN", "program": "our DFT code", "energy_above_hull_meV_per_atom": 19, "magnetic_order": "ferrimagnetic"}, "notes_on_the_results": {"notes": ["Within 1.5 eV of the Fermi level the density of states, per eV and atom and averaged over about 0.1 eV, is highest (1.67) at −0.80 eV. Within 1.5 eV of the Fermi level it is lowest (0.59) at +0.30 eV."]}, "run_times": {"this_property": ["Our DFT code, r²SCAN single point with density of states (16 atoms, 320 k-points, 1,568-point k-mesh for the density of states, spin-polarised): 3.0 min on 16 vCPUs (AMD EPYC)."]}}